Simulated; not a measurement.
{"formula": "Ba3V0.5As1.5O8", "space_group": "R-3m", "property": "random alloy", "of": {"alloy": "Ba3(V1-xAsx)2O8", "x": 0.75}, "method": {"name": "r²SCAN on a special quasirandom cell of 130 atoms, at 0 K and without the entropy of mixing; the gap is HSE06's without spin–orbit coupling, self-consistent on one k-point, plus what a dense mesh adds in the end members, and with degenerate band edges averaged", "program": "The DFT code, and icet 4.0 for the arrangement"}, "notes": ["In our tests two codes' mixing energies differed by up to 1.3 meV per atom, which here would be 0.05 eV in the interaction parameter.", "The distances are means over each shared site's 4 nearest atoms.", "Coordinates of k are in the reciprocal axes of the conventional cell."], "caution": "Some of these results are doubtful; see the notes after them.", "values": {"band_gap_eV": 5.68, "band_gap_with_spin_orbit_eV": 5.67, "gap_type": null, "bowing_at_this_x_eV": null, "end_members_gaps_in_this_structure_eV": {"Ba3V2O8": 5.38, "Ba3(AsO4)2": 6.28}, "mixing_energy_meV_per_atom": -0.5, "interaction_parameter_eV_per_shared_site": -0.018, "formation_energy_eV_per_atom": -2.68, "density_g_per_cm3": 5.47, "volume_Å3_per_atom": 15.83, "volume_above_vegards_law_percent": 0.0, "mean_nearest_neighbour_distances_Å": {"V–O": 1.71, "As–O": 1.69}}, "structure": {"cell": {"a": 5.785, "c": 21.305}, "sites": [["Ba", "3a", 0, 0, 0], ["Ba", "6c", 0, 0, 0.2059], [{"V": 0.25, "As": 0.75}, "6c", 0, 0, 0.4071], ["O", "6c", 0, 0, 0.3279], ["O", "18h", 0.1599, 0.8401, 0.5659]], "relaxed_in": "r²SCAN", "starting_structure": "one between the relaxed Ba3V2O8 and Ba3(AsO4)2, both begun in the structure of Ba3V2O8, which is a measured one from the Crystallography Open Database"}, "ground_state": {"method": "r²SCAN", "program": "dft", "energy_above_hull_meV_per_atom": 0}, "notes_on_the_results": {"notes": ["The conduction bottom has only 25% of its weight at zone-boundary point k = (0.5, 0, 0.5), unlike an end member's, so the gap counts as neither direct nor indirect. It may be narrower in a larger cell.", "The bowing has no value, since a band edge is unlike the end members'. Taken as they stand, the gaps would give 6.58 eV.", "That figure is of the gap from zone-boundary point k = (0, 0, 1.5) to zone-boundary point k = (0.5, 0, 0.5), which is 5.38 eV in Ba3V2O8 and 7.43 in Ba3(AsO4)2.", "The structure is the supercell's average, in Ba3V2O8's symmetry, and the atoms lie up to 0.04 Å from its sites. A learned potential took the relaxation's first steps, and DFT finished it.", "The formation energy is relative to bcc Ba, black As (not its usual form), bcc V and O₂ molecules."], "on_the_method": {"known_error": "In our tests on 35 oxides of early transition metals to which it gave over 4 eV, HSE06's gap was always wider than the measured one, mostly an edge of absorption, by 1.0 eV on average."}}, "run_times": {"this_property": ["r²SCAN single point, 6 runs (13 atoms): from 4 s (196 k-points) to 13 s (80 k-points) on 4 vCPUs, summing to 64 s.", "r²SCAN relaxation, 2 runs (13 atoms): 13 s (4×4×4 k-mesh, 5 steps) and 17 s (50 k-points, 6 steps) on 4 vCPUs.", "r²SCAN relaxation (130 atoms, 2×2×2 k-mesh, 4 steps): 2.5 min on 16 vCPUs (AMD EPYC).", "r²SCAN single point with band energies, 8 runs (13 atoms): from 6 s (10 k-points, bands at 4 k-points) to 29 s (4×4×4 k-mesh, bands at 48 k-points) on 4 vCPUs, summing to 2.0 min.", "r²SCAN single point with band energies (130 atoms, 1 k-point, bands at 8 k-points): 64 s on 16 vCPUs (AMD EPYC).", "The learned potential PET-MAD, first guess at the structure, which DFT may not use (13 atoms): 11 s on 4 vCPUs (Intel Xeon).", "The learned potential PET-MAD, relaxations of the shaken end members, with the choice of their supercell (130 atoms): 42 s on 4 vCPUs (Intel Xeon).", "HSE06 single point with band energies, 4 runs (13 atoms, bands at 4 k-points): from 12 s (25 k-points) to 34 s (10 k-points) on 16 vCPUs (AMD EPYC), summing to 95 s.", "icet and the learned potential PET-MAD, search for a special quasirandom structure, and its relaxation to start DFT from (130 atoms): 42 s on 4 vCPUs (AMD EPYC).", "r²SCAN+SOC single point with band energies, 2 runs (13 atoms, 10 k-points, bands at 4 k-points): 15 to 16 s each on 4 vCPUs (AMD EPYC).", "HSE06 single point with unfolded bands (130 atoms, 1 k-point, bands at 4 k-points): 39 min on 32 vCPUs (AMD EPYC).", "Together these used 22 vCPU-hours.", "Its runs, timed or not, include those on its pure end members."]}}